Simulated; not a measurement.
{"formula": "ScNiAs2", "space_group": "I4/mmm", "property": "relaxed structure and formation energy", "method": {"name": "r²SCAN", "program": "dft", "known_error": "On magnetic metals in our tests, it missed measured formation enthalpies by 0.08 eV per atom and volumes by 2% on average. Its competing phases and elements may have used any of our builds. Put on one zero, their energies agreed within 0.13 meV per atom in nine of ten, but about one magnetic run in fifty ended in another state."}, "notes": ["A learned potential took the relaxation's first steps, and DFT finished it. No distortion of lower symmetry was looked for, except any that an order of spins or orbitals brings, so the crystal may be unstable against one.", "The hull is built from a list of measured and predicted phases of these elements, in the same method. Most of those were relaxed by a learned potential and then loosely by DFT, which in a few left the potential's cell as it was.", "In our tests the cohesive energies of 22 transition metals missed by 0.4 eV per atom on average, and a compound carries its elements' errors in proportion.", "The states at the Fermi level are averaged over about 0.1 eV.", "A label such as As1 counts that element's sites, in the structure's order.", "The formation energy is relative to hcp Sc (ferromagnetic in r²SCAN, unlike the real metal; the moments lower that metal by about 40 meV per Sc atom), ferromagnetic fcc Ni and black As (not its usual form).", "Our list of phases has no other structure of this formula, so none was compared.", "r²SCAN can give a metal moments that are too large, or that the real one lacks, and can choose the wrong order."], "caution": "Some of these results are doubtful; see the notes after them.", "values": {"formation_energy_eV_per_atom": -0.807, "energy_above_hull_meV_per_atom": 140, "cohesive_energy_eV_per_atom": 4.41, "band_gap_eV": 0.0, "states_at_fermi_level_per_eV_per_atom": 0.51, "unenhanced_sommerfeld_coefficient_mJ_per_K2_per_mol_of_atoms": 1.19, "density_g_per_cm3": 6.41, "volume_Å3_per_atom": 16.42, "magnetic_order": "antiferromagnetic", "kind_of_order_is_decided_in_this_method": false, "net_moment_μB_per_formula_unit": 0.0, "dimensions_of_bonding": 3, "is_polar": false, "nearest_neighbours_Å": {"Ni–As": 2.39, "As–As": 2.65, "Sc–As": 2.81}, "neighbours": {"Sc": "8 As (4 at 2.81 and 4 at 2.93 Å) and 4 Ni at 3.06 Å", "Ni": "4 As at 2.39 Å, 4 Ni at 2.65 Å and 4 Sc at 3.06 Å [NiAs₄ tetrahedron, angles 103 to 113°]", "As1": "4 As at 2.65 Å and 4 Sc at 2.93 Å", "As2": "4 Ni at 2.39 Å and 4 Sc at 2.81 Å"}, "shortest_distances_of_other_pairs_Å": {"Sc–Sc": 3.75}, "lowest_mixture_of_other_formulas": [{"formula": "ScAs", "space_group": "Fm-3m", "share_of_atoms": 0.5, "formation_energy_eV_per_atom": -1.593, "structure_is_from": "the Materials Project"}, {"formula": "Ni11As8", "space_group": "P4_12_12", "share_of_atoms": 0.339, "formation_energy_eV_per_atom": -0.309, "structure_is_from": "the Materials Project"}, {"formula": "NiAs2", "space_group": "Pnnm", "share_of_atoms": 0.161, "formation_energy_eV_per_atom": -0.28, "structure_is_from": "the Materials Project"}], "energy_above_that_mixture_meV_per_atom": 140}, "structure": {"cell": {"a": 3.754, "c": 18.645}, "sites": [["Sc", "4e", 0, 0, 0.1206], ["Ni", "4d", 0, 0.5, 0.25], ["As", "4c", 0, 0.5, 0], ["As", "4e", 0, 0, 0.3295]], "relaxed_in": "r²SCAN", "before_relaxation": {"source": "a calculated one from the Alexandria database", "space_group": "I4/mmm", "cell": {"a": 3.86, "c": 17.985}, "sites": [["Sc", "4e", 0, 0, 0.1211], ["Ni", "4d", 0, 0.5, 0.25], ["As", "4c", 0, 0.5, 0], ["As", "4e", 0, 0, 0.3277]]}}, "notes_on_the_results": {"notes": ["Through its 8 As, Sc shares faces with 5 Sc, edges with 4 Ni, and corners with 8 Sc and 8 Ni. Through its 4 As, Ni shares edges with 4 Sc and 4 Ni, and corners with 8 Sc and 4 Ni (Ni–As–Ni 103°).", "The magnetic order is undecided, since the lowest states are too close to rank with confidence."]}, "run_times": {"relaxation_and_ground_state": ["The learned potential PET-OMat, first guess at the structure, which DFT may not use (8 atoms): 9 s on 4 vCPUs (AMD EPYC).", "r²SCAN single point, 11 runs: from 11 s (8 atoms, 72 k-points, spin-polarised) to 60 s (8 atoms, 784 k-points, spin-polarised) on 4 vCPUs (Intel Xeon), summing to 5.6 min.", "r²SCAN single point, 5 runs (spin-polarised): from 26 s (32 atoms, 98 k-points, light settings) to 54 s (16 atoms, 128 k-points, light settings) on 16 vCPUs (Intel Xeon), summing to 3.4 min.", "r²SCAN relaxation, 5 runs: from 11 s (8 atoms, 784 k-points, 5 steps) to 27 s (8 atoms, 288 k-points, spin-polarised, 6 steps) on 16 vCPUs, summing to 1.8 min.", "r²SCAN relaxation (8 atoms, 288 k-points, 6 steps): 39 s on 4 vCPUs (Intel Xeon).", "r²SCAN single point, 2 runs (spin-polarised, light settings): 3.9 min (16 atoms, 128 k-points) and 6.7 min (8 atoms, 256 k-points) on 4 vCPUs (Intel Xeon).", "r²SCAN single point, 2 runs (128 k-points, spin-polarised, light settings): 75 s (16 atoms) and 1.9 min (32 atoms) on 16 vCPUs (Intel Xeon).", "r²SCAN relaxation (16 atoms, 144 k-points, spin-polarised, 8 steps): 3.0 min on 16 vCPUs (Intel Xeon).", "r²SCAN single point with band energies (16 atoms, 392 k-points, bands at 100 k-points, spin-polarised): 74 s on 16 vCPUs (Intel Xeon).", "Together these used 4.5 vCPU-hours."]}}